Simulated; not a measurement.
{"material": "amorphous SiO₂/largely crystalline HfO₂ with an oxide layer of 75% Lu and 25% Be", "family": "dipole layers between amorphous silica and largely crystalline hafnia", "design": {"dopant": "Lu", "codopant": "Be", "share": 25}, "added_cations_1e14_per_cm2": {"Be": 1.81, "Lu": 5.44}, "method": "Learned potentials made this structure. NEP89 quenched the two films, and PET-MAD relaxed them, and then, with every mass set to 25 u, melted the middle of the stack at 5000 K, held it at 3200 K for 4.5 ps, cooled it to 1400 K in 9 ps and then to 100 K, and relaxed it. r²SCAN at 500 eV (PAW, Γ point, dipole correction) then relaxed it for up to 12 steps, towards 0.12 eV/Å. Atoms tagged 0 stayed where the potentials put them, and those tagged 2 moved as one body. The undoped stacks' and crystalline oxides' values were calculated beforehand in the DFT code, with the same PAW files. A threshold shift is the vacuum step of a blank, which is the same stack with a layer of HfO₂, less this stack's.", "check_against_measurements": "This method missed its check: for six elements, differences between mean shifts were 0.32 V off, where 0.25 was allowed and predicting no change gives 0.44. That supports a large change's direction, and not its size. The other quantities are unchecked. No measured shift was compared for Be. No measured shift was compared for Lu.", "limits": "There is no silicon channel, gate metal or fixed charge, and the layer was put at the interface by hand. The potentials have no explicit long-range electrostatics. PET-MAD's energies favour large dipoles more than r²SCAN's do, so it probably exaggerates differences between layers. The slab's free faces can set its gap. The melt's height is fixed by an assumed volume for each oxide, which the added thickness mostly repeats.", "note": "This is one small glass. Its step scatters from glass to glass by 0.6 to 1.2 V, depending on the layer, so only the mean of many is a prediction. A state's shares are as the DFT code divides it among the atoms, and another division would give other shares.", "zero_of_the_shifts": "The blank only adds HfO₂ to HfO₂, which should shift nothing, yet its vacuum step lies 0.26 ± 0.05 V from that of the stack with no layer, for an unknown cause. So the zero of these shifts is unsure by about that much, and those from the blank were mostly more negative than the measured ones. This layer's mean shift is negative from the blank and positive from the stack with no layer, so the calculation doesn't show which way it moves a threshold.", "threshold_shift_of_all_cells_V": {"mean": -0.246, "standard_error": 0.077, "cells": 128, "mean_from_the_stack_with_no_layer": 0.019}, "r2SCAN": {"vacuum_step_hafnia_less_silica_eV": -0.581, "slab_gap_eV": 4.188, "highest_filled_state_shares": {"Si": 0.0, "O": 0.95, "Hf": 0.05, "Lu": 0.0, "Be": 0.0}, "lowest_empty_state_shares": {"Si": 0.09, "O": 0.56, "Hf": 0.2, "Lu": 0.14, "Be": 0.0}, "threshold_shift_V": -0.824, "largest_force_left_eV_per_angstrom": 0.104, "dopants": {"Be": {"effective_coordination_number": 2.96, "oxygen_bond_angstrom": 1.548, "share_of_its_oxygens_on_Si": 0.4, "share_of_its_oxygens_on_Hf": 0.2}, "Lu": {"effective_coordination_number": 4.91, "oxygen_bond_angstrom": 2.196, "share_of_its_oxygens_on_Si": 0.68, "share_of_its_oxygens_on_Hf": 0.36}}, "Si_O_Si_bridges": 40, "oxygens_on_one_Si": 16, "O_O_bonds": 0}, "structure_from_the_learned_potentials": {"cell_angstrom": [10.5, 10.5, 28.0], "elements": "Si O Si O O Si Si O Si O O O O Si O Si O O O O Si O Si O O Si Si Si O O O O Si O O Si O O O Si O O O Si O Si O O O O O O O Si Si O O O O O O O Si Si Si O Si O O Si O O O Hf O O O Hf Hf O Hf O O O O O O O O O O Hf O O O Hf O O O Hf O O O O O Hf O O O Hf O Hf O Hf Hf O Hf O O O O O Hf Hf O Hf Hf O O O Hf O Hf Hf O O Hf O O O Hf O Hf Hf Lu Be Lu O Be O O O O O O Lu Lu Lu O O Lu O O", "tags": "0000110001101111111110100001111010101101010011010100110011100000000011001221112122121221222111111121221122212212212212111222111122122112212221111111111111111111111", "positions_angstrom": [[4.75, 7.036, 8.377], [2.42, 5.132, 5.631], [0.911, 1.338, 5.896], [9.968, 1.146, 5.127], [7.873, 0.161, 11.667], [7.498, 5.807, 9.078], [4.015, 5.354, 6.008], [6.361, 6.863, 8.587], [9.177, 10.267, 5.56], [0.056, 8.404, 9.808], [7.09, 2.769, 11.824], [8.077, 5.046, 7.729], [2.946, 5.651, 12.525], [4.684, 0.367, 13.79], [6.766, 4.636, 9.978], [1.242, 9.384, 10.661], [2.483, 4.285, 10.332], [1.788, 8.32, 11.808], [4.281, 0.672, 8.738], [2.235, 8.871, 9.134], [1.424, 4.643, 9.108], [4.184, 5.686, 7.617], [3.476, 10.165, 9.7], [8.884, 2.545, 7.842], [4.571, 6.675, 5.22], [6.017, 2.934, 5.984], [1.333, 4.062, 6.224], [6.634, 1.252, 11.435], [2.121, 0.286, 10.44], [6.07, 4.687, 14.777], [4.383, 9.42, 10.749], [9.097, 10.41, 7.2], [10.147, 4.803, 14.117], [2.568, 8.235, 5.24], [4.854, 4.042, 11.672], [8.727, 3.839, 6.868], [0.022, 10.013, 11.639], [6.56, 1.229, 9.795], [7.56, 3.459, 5.779], [7.186, 5.668, 14.147], [10.188, 4.301, 6.231], [7.06, 5.384, 12.507], [1.618, 2.688, 5.39], [0.97, 7.788, 8.592], [1.307, 6.257, 8.846], [9.39, 0.561, 11.198], [4.386, 8.223, 7.316], [10.38, 3.177, 13.957], [6.209, 0.022, 7.235], [9.586, 0.763, 9.621], [0.701, 8.116, 7.058], [10.209, 9.089, 5.039], [0.048, 4.117, 9.712], [3.276, 4.252, 11.784], [6.171, 10.5, 5.605], [0.667, 1.459, 7.495], [8.542, 6.553, 10.039], [4.255, 3.632, 17.724], [4.127, 6.932, 9.853], [5.818, 1.536, 5.144], [7.659, 10.104, 5.03], [1.819, 3.884, 7.746], [4.148, 8.184, 5.694], [5.887, 1.155, 8.345], [1.2, 8.951, 5.754], [4.926, 4.071, 5.591], [9.696, 1.158, 8.086], [5.078, 9.391, 5.104], [7.057, 7.264, 14.449], [6.46, 4.246, 11.496], [1.77, 10.483, 5.765], [5.759, 2.565, 7.554], [9.591, 8.334, 13.354], [4.334, 2.523, 22.546], [0.334, 9.526, 20.958], [8.666, 5.165, 14.617], [5.71, 9.726, 14.355], [2.475, 7.744, 17.427], [7.0, 7.773, 21.443], [9.583, 0.677, 18.441], [4.336, 6.021, 22.545], [3.191, 0.773, 22.968], [6.383, 2.336, 16.948], [5.633, 7.771, 22.916], [3.456, 6.092, 16.529], [0.336, 6.025, 20.957], [5.584, 9.525, 20.959], [6.773, 7.859, 19.313], [0.381, 4.272, 22.912], [8.11, 2.523, 21.154], [8.112, 6.023, 21.152], [2.352, 4.346, 17.354], [9.417, 8.214, 18.61], [0.644, 0.571, 14.854], [8.686, 0.936, 14.293], [5.714, 6.225, 18.798], [6.036, 6.529, 16.903], [1.128, 6.042, 17.566], [8.44, 4.273, 22.965], [5.133, 3.319, 15.829], [5.581, 2.524, 20.959], [3.192, 7.774, 22.967], [1.142, 2.803, 17.002], [1.488, 0.938, 19.378], [0.331, 2.522, 20.955], [9.586, 2.522, 22.542], [3.19, 4.274, 22.97], [4.504, 1.723, 14.727], [5.632, 4.272, 22.915], [9.588, 9.522, 22.546], [6.885, 0.507, 19.208], [9.585, 6.022, 22.543], [0.384, 0.774, 22.915], [5.119, 9.46, 18.67], [1.749, 4.273, 21.442], [2.862, 9.524, 21.155], [0.551, 9.758, 18.852], [5.584, 6.022, 20.958], [1.42, 9.4, 17.195], [9.669, 4.394, 18.814], [6.444, 4.315, 19.294], [8.442, 0.775, 22.97], [4.336, 9.523, 22.544], [6.999, 0.773, 21.444], [9.712, 1.917, 11.985], [0.218, 2.606, 18.81], [8.144, 9.713, 18.039], [5.393, 0.875, 12.368], [2.859, 2.524, 21.157], [2.863, 6.022, 21.156], [5.619, 2.328, 18.767], [5.632, 0.775, 22.917], [1.748, 0.772, 21.44], [2.771, 6.041, 14.638], [4.117, 7.551, 18.894], [8.111, 9.523, 21.162], [1.751, 7.773, 21.441], [4.042, 8.929, 16.823], [8.442, 7.77, 22.969], [0.383, 7.774, 22.914], [6.998, 4.273, 21.441], [1.756, 4.018, 19.278], [5.351, 7.947, 15.672], [10.288, 6.287, 18.964], [0.506, 3.515, 11.625], [9.698, 0.449, 15.395], [3.88, 7.639, 11.774], [10.285, 5.311, 12.528], [9.474, 1.966, 13.561], [0.886, 5.32, 14.935], [8.954, 9.798, 16.153], [4.362, 0.763, 18.711], [6.46, 9.292, 17.067], [3.118, 3.89, 15.323], [4.307, 7.296, 14.002], [9.752, 7.168, 11.595], [2.164, 2.058, 14.557], [7.959, 9.351, 14.284], [1.904, 7.744, 15.19], [3.099, 10.484, 13.65], [1.18, 9.225, 13.944], [2.444, 3.069, 12.56], [1.429, 7.824, 19.333]]}, "structure_after_r2SCAN": {"cell_angstrom": [10.5, 10.5, 28.0], "elements": "Si O Si O O Si Si O Si O O O O Si O Si O O O O Si O Si O O Si Si Si O O O O Si O O Si O O O Si O O O Si O Si O O O O O O O Si Si O O O O O O O Si Si Si O Si O O Si O O O Hf O O O Hf Hf O Hf O O O O O O O O O O Hf O O O Hf O O O Hf O O O O O Hf O O O Hf O Hf O Hf Hf O Hf O O O O O Hf Hf O Hf Hf O O O Hf O Hf Hf O O Hf O O O Hf O Hf Hf Lu Be Lu O Be O O O O O O Lu Lu Lu O O Lu O O", "tags": "0000110001101111111110100001111010101101010011010100110011100000000011001221112122121221222111111121221122212212212212111222111122122112212221111111111111111111111", "positions_angstrom": [[4.75, 7.036, 8.377], [2.42, 5.132, 5.631], [0.911, 1.338, 5.896], [9.968, 1.146, 5.127], [7.849, 0.205, 11.692], [7.505, 5.814, 9.06], [4.015, 5.354, 6.008], [6.361, 6.863, 8.587], [9.177, 10.267, 5.56], [0.041, 8.46, 9.76], [7.096, 2.812, 11.805], [8.077, 5.046, 7.729], [2.907, 5.693, 12.39], [4.594, 0.464, 13.64], [6.774, 4.63, 9.928], [1.22, 9.435, 10.622], [2.505, 4.265, 10.264], [1.744, 8.369, 11.772], [4.272, 0.706, 8.703], [2.237, 8.879, 9.106], [1.414, 4.646, 9.095], [4.184, 5.686, 7.617], [3.45, 10.198, 9.646], [8.884, 2.545, 7.842], [4.571, 6.675, 5.22], [6.017, 2.934, 5.984], [1.333, 4.062, 6.224], [6.616, 1.309, 11.402], [2.094, 0.327, 10.365], [6.076, 4.853, 14.602], [4.374, 9.47, 10.689], [9.097, 10.41, 7.2], [10.14, 4.945, 14.05], [2.568, 8.235, 5.24], [4.869, 4.102, 11.657], [8.727, 3.839, 6.868], [0.017, 10.07, 11.604], [6.59, 1.241, 9.771], [7.56, 3.459, 5.779], [7.212, 5.824, 14.008], [10.188, 4.301, 6.231], [7.142, 5.449, 12.388], [1.618, 2.688, 5.39], [0.97, 7.788, 8.592], [1.3, 6.264, 8.856], [9.368, 0.607, 11.194], [4.386, 8.223, 7.316], [10.307, 3.324, 13.887], [6.209, 0.022, 7.235], [9.544, 0.763, 9.614], [0.701, 8.116, 7.058], [10.209, 9.089, 5.039], [0.032, 4.129, 9.686], [3.28, 4.271, 11.716], [6.171, 10.5, 5.605], [0.667, 1.459, 7.495], [8.562, 6.581, 9.982], [4.293, 3.758, 17.453], [4.107, 6.939, 9.827], [5.818, 1.536, 5.144], [7.659, 10.104, 5.03], [1.819, 3.884, 7.746], [4.148, 8.184, 5.694], [5.887, 1.155, 8.345], [1.2, 8.951, 5.754], [4.926, 4.071, 5.591], [9.696, 1.158, 8.086], [5.078, 9.391, 5.104], [7.038, 7.427, 14.188], [6.476, 4.286, 11.455], [1.77, 10.483, 5.765], [5.759, 2.565, 7.554], [9.568, 8.458, 13.302], [4.343, 2.725, 22.22], [0.342, 9.729, 20.631], [8.682, 5.384, 14.569], [5.648, 9.819, 14.12], [2.499, 7.914, 17.163], [7.009, 7.975, 21.117], [9.579, 0.861, 18.118], [4.345, 6.224, 22.218], [3.2, 0.976, 22.641], [6.477, 2.531, 16.68], [5.642, 7.974, 22.589], [3.554, 6.246, 16.357], [0.345, 6.227, 20.631], [5.593, 9.728, 20.633], [6.799, 8.096, 18.984], [0.39, 4.475, 22.586], [8.119, 2.725, 20.828], [8.121, 6.226, 20.826], [2.396, 4.505, 17.109], [9.442, 8.344, 18.336], [0.504, 0.773, 14.644], [8.545, 1.136, 14.259], [5.73, 6.426, 18.493], [6.163, 6.73, 16.64], [1.19, 6.208, 17.322], [8.449, 4.476, 22.639], [5.171, 3.43, 15.583], [5.59, 2.727, 20.632], [3.201, 7.976, 22.64], [1.229, 2.914, 16.687], [1.49, 1.11, 19.041], [0.34, 2.724, 20.628], [9.594, 2.724, 22.216], [3.198, 4.476, 22.644], [4.469, 1.797, 14.602], [5.64, 4.474, 22.589], [9.597, 9.724, 22.219], [6.891, 0.692, 18.907], [9.594, 6.224, 22.216], [0.393, 0.976, 22.588], [5.12, 9.686, 18.374], [1.758, 4.476, 21.115], [2.871, 9.726, 20.829], [0.559, 9.936, 18.512], [5.593, 6.225, 20.632], [1.414, 9.566, 16.838], [9.692, 4.545, 18.469], [6.472, 4.523, 18.984], [8.451, 0.977, 22.644], [4.345, 9.726, 22.218], [7.008, 0.976, 21.118], [9.719, 1.959, 11.959], [0.212, 2.742, 18.489], [8.124, 9.819, 17.81], [5.287, 0.994, 12.221], [2.868, 2.726, 20.83], [2.872, 6.224, 20.829], [5.676, 2.524, 18.478], [5.641, 0.977, 22.59], [1.757, 0.975, 21.114], [2.812, 6.108, 14.462], [4.15, 7.764, 18.621], [8.12, 9.726, 20.835], [1.76, 7.976, 21.115], [4.044, 9.126, 16.552], [8.451, 7.973, 22.643], [0.392, 7.977, 22.587], [7.007, 4.476, 21.115], [1.768, 4.174, 18.979], [5.343, 8.09, 15.448], [10.294, 6.436, 18.65], [0.492, 3.585, 11.618], [9.599, 0.609, 15.278], [3.839, 7.711, 11.713], [10.291, 5.436, 12.463], [9.474, 2.059, 13.536], [0.924, 5.404, 14.837], [8.994, 9.858, 15.964], [4.382, 0.983, 18.384], [6.474, 9.493, 16.754], [3.175, 4.058, 15.094], [4.333, 7.345, 13.82], [9.727, 7.27, 11.561], [2.115, 2.168, 14.566], [7.915, 9.513, 14.134], [1.943, 7.807, 15.005], [3.018, 10.567, 13.555], [1.103, 9.351, 13.916], [2.438, 3.112, 12.51], [1.452, 8.046, 19.016]]}, "run_times": ["melt and quench of 2 cells with the learned potential PET-MAD, 64 runs (163 atoms): 2,660 to 5,688 s each on 4 vCPUs (AMD EPYC, Intel Xeon).", "r²SCAN relaxation, 128 runs (163 atoms): 134 to 571 s each on 16 vCPUs (AMD EPYC, Intel Xeon).", "HSE06 single point, 4 runs (163 atoms): 427 to 854 s each on 16 vCPUs (AMD EPYC, Intel Xeon)."]}